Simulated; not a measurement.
{"formula": "CaTiTeO6", "space_group": "P312", "property": "point defect", "of": {"defect": "Li on Ca's site"}, "method": {"name": "HSE06 supercell at one k-point, with the atoms held where r²SCAN left them after a search in PBEsol, and corrected for its size", "program": "VASP 6.6.1, with our DFT code for the band gap and the permittivities, and pydefect 0.10.1 for the correction", "known_error": "Only two deep acceptors' levels were checked, which were 0.06 and 0.13 eV deeper than measured; it binds localised holes less deeply than our study in r²SCAN, by up to 2 eV in the widest gaps."}, "notes": ["Charges from +3 to −1 were calculated, in a supercell of 72 atoms whose images lie 10.0 Å apart. There, at one mean-value k-point, away from Γ, VASP relaxed 15 defect structures with PBEsol, and then, with r²SCAN, the best at each charge that the defect held. A relaxation stops, often at its first step in the second functional, once it is predicted to gain under 4 meV more in the first or 8 meV in the second, and that gain is counted. One that runs out of steps may have up to 50 meV left. The size correction (after Kumagai and Oba) uses a static permittivity of 9.3 to 15.8 by axis.", "VASP then ran HSE06 on four of the defect's structures and on the perfect cell, with the atoms held. Those are the states that were stable in r²SCAN or might become so, and the hybrid hasn't tested any other charge. The valence-band top is the perfect cell's highest level, moved by r²SCAN's step from its k-point to the true top, and the gap of 4.3 eV is HSE06's by our DFT code. These values leave out spin–orbit coupling, which hardly changes the ground state's gap.", "This Li has no valence electron left to give once the defect's charge is −1, so at +1 the further holes are on the host's atoms. Only the nearest neighbours are listed, so longer bonds may be left out.", "In such a compound of Ti, HSE06's gap may be too wide as well as too narrow, and the levels' depths err with it.", "The remaining notes are on the crystal's structure and ground state.", "In a wide-gap oxide of Ti, V, Nb, Ta, Mo or W, the gap in r²SCAN is typically 0 to 15% below the measured edge of absorption, by our tests."], "caution": "Some of these results are doubtful; see the notes after them.", "structure": {"cell": {"a": 5.16, "c": 5.007}, "sites": [["Ca", "1a", 0, 0, 0], ["Ti", "1d", "1/3", "2/3", 0.5], ["Te", "1f", "2/3", "1/3", 0.5], ["O", "6l", 0.3758, 0.0061, 0.7131]], "relaxed_in": "r²SCAN", "starting_structure": "a calculated one, made by putting other elements into a structure from the Materials Project or the Crystallography Open Database and relaxing it with the learned potential PET-OMat"}, "values": {"host_band_gap_eV": 4.29, "stable_charges": null, "transition_levels": [{"charges": "+2/+1", "above_valence_band_eV": null, "below_conduction_band_eV": null}, {"charges": "+1/0", "above_valence_band_eV": null, "below_conduction_band_eV": null}, {"charges": "0/-1", "above_valence_band_eV": 0.82, "below_conduction_band_eV": 3.47}]}, "ground_state": {"method": "r²SCAN", "program": "our DFT code", "energy_above_hull_meV_per_atom": 0, "magnetic_order": "none"}, "notes_on_the_results": {"notes": ["The study in r²SCAN has these doubts. The closed shell at a charge of +1 came out unstable beside a stable open one, from whose structure it wasn't started. So a lower form or spin of it may have been missed, and its energy and levels aren't settled. By this method a hole also traps itself in the perfect crystal, by 0.71 eV, so no more than the rest of its depth binds it to the defect. The hybrid ran only on its structures, so a level beside a charge of +1 isn't settled here either.", "As the Fermi level rises through the gap, the defect's charge seems to go from +2 to +1, then 0, then −1. (+2/+1) isn't settled, and came out 0.60 eV above the valence-band top and 3.69 eV below the conduction-band bottom. (+1/0) isn't settled, and came out 0.77 eV above the valence-band top and 3.52 eV below the conduction-band bottom. (0/−1) lies 0.82 eV above the valence-band top and 3.47 eV below the conduction-band bottom.", "Counting from the valence-band top, the study from r²SCAN's energies, in the same gap, has (+2/0) unsettled at 0.50 eV; (0/−1) at 1.08 eV. That study's energy at a charge of 0 isn't plain r²SCAN's, whose self-interaction tends to spread a carrier. The trapped hole's energy is taken from its orbital, as calculated in the same structure without that carrier. Not all of that study's levels are settled.", "At a charge of −1, it has 6 O at 2.34 to 2.47 Å, where Ca had 6 O at 2.40 Å. At a charge of 0, with one unpaired electron and 78% of the atoms' spin on one O, it has 6 O at 2.12 to 2.59 Å, where Ca had 6 O at 2.40 Å, and lies 0.3 Å off the site. At a charge of +1, it has 6 O at 2.04 to 2.55 Å, where Ca had 6 O at 2.40 Å, and lies 0.4 Å off the site, and one O atom has moved 1.1 Å off its site, and two O have formed a bond of 1.54 Å. At a charge of +2, with one unpaired electron and 66% of the atoms' spin on one O, it has 6 O at 2.04 to 2.48 Å, where Ca had 6 O at 2.40 Å, and lies 0.3 Å off the site, and one O atom has moved 1.1 Å off its site, and two O have formed a bond of 1.56 Å.", "At a charge of 0, HSE06 leaves a force of 1.0 eV/Å, net of any in the perfect cell, on an atom, so that state might gain up to some tenths of an eV by relaxing. With self-interaction taken out, the study in r²SCAN traps a hole 1.08 eV from the valence-band top, at a charge of 0. Methods can differ by half an eV or more on such a carrier, even on one structure."]}, "run_times": {"this_property": ["Our DFT code, r²SCAN single point (9 atoms, 96 k-points): 6 s on 4 vCPUs (AMD EPYC).", "Our DFT code, HSE06 single point with band energies (9 atoms, 4×4×4 k-mesh, bands at 2 k-points): 20 s on 16 vCPUs (AMD EPYC).", "Our DFT code, r²SCAN single point with band energies (9 atoms, 6×6×6 k-mesh, bands at 4 k-points): 8 s on 4 vCPUs (AMD EPYC).", "Our DFT code, r²SCAN DFPT Γ-point phonons, permittivity and Born charges with their ground state (9 atoms, 96 k-points, further k-points of its own for the field's response): 18 s on 16 vCPUs (AMD EPYC).", "pydefect, finite-size charge corrections, 22 runs: 2 to 3 s each on 4 vCPUs, summing to 47 s.", "Its runs, timed or not, include those on the perfect crystal, and the semilocal search for the defect's structures."]}}